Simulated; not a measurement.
{"formula": "BiTe", "space_group": "P-3m1", "property": "phonon-limited electrical resistivity", "method": {"name": "An attempt at harmonic phonons and their coupling to the electrons by linear response in PBEsol, with spin–orbit coupling", "program": "dft", "known_error": "In our tests on 16 heavy metals it gave 0.6 to 1.3 times the measured resistivities, and typically 0.85 times."}, "notes": ["It's in PBEsol since the DFT code's linear response in r²SCAN doesn't take spin–orbit coupling."], "caution": "Some of these results are doubtful; see the notes after them.", "structure": {"cell": {"a": 4.422, "c": 24.746}, "sites": [["Bi", "2c", 0, 0, 0.1277], ["Bi", "2d", "1/3", "2/3", 0.2911], ["Bi", "2d", "1/3", "2/3", 0.5335], ["Te", "2c", 0, 0, 0.3604], ["Te", "2d", "1/3", "2/3", 0.0593], ["Te", "2d", "1/3", "2/3", 0.7902]], "relaxed_in": "r²SCAN+rVV10", "starting_structure": "a measured one from the Crystallography Open Database"}, "values": {"resistivity_300K_microohm_cm": null}, "ground_state": {"method": "r²SCAN+rVV10", "program": "dft", "energy_above_hull_meV_per_atom": 4, "magnetic_order": "none"}, "notes_on_the_results": {"notes": ["No value is given. On its mesh of k-points, and without spin–orbit coupling, PBEsol gives it a gap of about 0.2 eV, so the linear response wasn't started. The crystal may be a semiconductor, or a semimetal whose small pockets that mesh misses.", "The run wasn't on the structure given, but on the one to which it relaxes again in PBEsol without dispersion forces or spin–orbit coupling.", "The remaining notes are on the crystal's structure and ground state.", "The ground state's bands, in r²SCAN+rVV10, touch or overlap only slightly, and that functional can close a real gap.", "Spin–orbit coupling takes the ground state's density of states at the Fermi level from 0.02 to 0.07 per eV per atom."]}, "run_times": {"this_property": ["PBEsol single point (12 atoms, 25 k-points): 6 s on 4 vCPUs (AMD EPYC).", "PBEsol relaxation (12 atoms, 98 k-points, 7 steps): 26 s on 4 vCPUs (AMD EPYC).", "PBEsol relaxation (12 atoms, 144 k-points, 5 steps): 10 s on 16 vCPUs (AMD EPYC).", "Together these used 4.8 vCPU-minutes."]}}